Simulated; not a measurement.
{"formula": "CsNaHgSe", "space_group": "P4/nmm", "property": "refractive index and optical absorption", "method": {"name": "r²SCAN+rVV10 by independent particles, moved to HSE06's gap, without excitons, local fields, phonons or spin–orbit coupling", "program": "dft", "known_error": "In our tests on 54 crystals with direct gaps over 1.2 eV, it missed the refractive index measured below the gap by 3% on average, while Abbe numbers were about a quarter too high, and absorption near the edge was often only half the measured."}, "notes": ["If p, d or f levels of Hg form a band edge, spin–orbit coupling mixes them, which can brighten a weak or forbidden transition, though not one that parity forbids, and can shrink the spread between polarisations.", "The remaining notes are on the crystal's structure and ground state.", "With spin–orbit coupling a gap in r²SCAN+rVV10 is usually too narrow, so it needn't be nearer the real one than the gap without."], "caution": "Some of these results are doubtful; see the notes after them.", "values": {"refractive_index_at_long_wavelengths": 2.47, "electronic_permittivity": 6.1, "refractive_index_at_589_nm": 2.33, "refractive_index_at_589_nm_by_polarisation": {"across c": 2.36, "along c": 2.31}, "birefringence_at_long_wavelengths": 0.061, "birefringence_at_589_nm": 0.053, "abbe_number": null, "onset_of_direct_absorption_at_1_per_μm_eV": 1.0, "onset_above_band_gap_eV": 0.59, "onset_of_direct_absorption_at_10_per_μm_eV": 1.84, "direct_absorption_at_589_nm_per_μm": 11, "efficiency_of_an_ideal_solar_cell_0.5_μm_thick_by_direct_absorption_percent": 7.0}, "structure": {"origin_choice": 2, "cell": {"a": 4.812, "c": 11.62}, "sites": [["Cs", "2c", 0.25, 0.25, 0.2475], ["Na", "2a", 0.75, 0.25, 0], ["Hg", "2b", 0.75, 0.25, 0.5], ["Se", "2c", 0.25, 0.25, 0.8586]], "relaxed_in": "r²SCAN+rVV10", "starting_structure": "a calculated one from the Alexandria database"}, "ground_state": {"method": "r²SCAN+rVV10", "program": "dft", "energy_above_hull_meV_per_atom": 99, "magnetic_order": "none"}, "notes_on_the_results": {"notes": ["Every transition is moved up by 0.34 eV, which makes the least direct gap 0.88 eV, as in HSE06. The band gap in HSE06 is 0.41 eV, and without phonons nothing is absorbed between the two.", "The transition across r²SCAN+rVV10's least direct gap, at M, is weak: its Kane energy 2|p|²/m is 0.11 eV, as a mean over polarisations (0.17 across c and 0.00 along c). Several states lie at each end, and the Kane energy is summed over those at one end. The first transition at that point whose mean Kane energy is 1 eV or more lies 2.61 eV higher.", "Some polarisation reaches 1 per μm at 0.93 eV, and at 1.08 eV all of them do, a spread of 0.15 eV. By axis, it is first reached at 0.93 eV across c and 1.08 eV along c. In between, the strongest absorption falls back to 1.5 per μm, at 1.08 eV.", "Up to 8 eV, the mean ε₂, smoothed by 0.1 eV, has peaks of 2.8 at 1.9 eV, 8.7 at 3.7 eV, 5.2 at 5.8 eV and 5.5 at 6.4 eV.", "Light of 589 nm lies above the direct gap, so the index there is the real part of a complex one, which we haven't tested and which can change fast with the wavelength. The mean index doesn't rise from 656 nm to 486, where it is 2.51 and 2.35, so it has no Abbe number.", "Sunlight (AM1.5G) offers 66.9 mA/cm² above the band gap of 0.41 eV, of which a film 500 nm thick on a mirror, with no reflection at its front, absorbs 48.8 by direct transitions. With only the radiative loss of a perfect absorber with that gap, a film's efficiency would be 7.0%. With so indirect a gap a real film also absorbs with a phonon's help, as silicon does, and could be far more efficient.", "Spin–orbit coupling, which is left out, narrows the least direct gap by 0.12 eV, and may move the onsets by as much. A solar cell's efficiency could be far from this one.", "The onsets share the error of HSE06's gap. In our tests on 27 semiconductors to which it gave under 1 eV, HSE06 missed the measured gap by 0.2 eV on average.", "The remaining notes are on the crystal's structure and ground state.", "In r²SCAN+rVV10, a gap as narrow as this crystal's is often half the real one, or less.", "Spin–orbit coupling takes the ground state's density of states at the Fermi level from 0.00 to 0.08 per eV per atom."]}, "run_times": {"this_property": ["HSE06 single point (8 atoms, 64 k-points): 20 s on 16 vCPUs (Intel Xeon).", "HSE06 single point with band energies, 5 runs (8 atoms, 64 k-points): from 25 s (bands at 3 k-points) to 34 s (bands at 4 k-points) on 16 vCPUs (Intel Xeon), summing to 2.5 min.", "r²SCAN+rVV10 single point with independent-particle optics (8 atoms, 150 k-points, 101 bands, k·p interpolation between the k-points): 78 s on 4 vCPUs (Intel Xeon).", "r²SCAN+rVV10 single point with independent-particle optics (8 atoms, 150 k-points, 1 k-point for the optics, 14 empty bands): 37 s on 4 vCPUs (Intel Xeon).", "Together these used 54 vCPU-minutes."]}}